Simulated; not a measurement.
{"material": "amorphous Na₃₄Si₃₄Al₃₂ oxide", "nominal_atomic_percent": {"Al": 13.73, "Na": 14.59, "O": 57.08, "Si": 14.59}, "how_its_cells_were_made": "The learned potential PET-MAD-S 1.6 cooled 6 melts of about 99 atoms (starting temperature 3500 to 4300 K) at 78 to 96 K/ps, with its pressure corrected to DFT's, to 45% of their starting temperature, and then to 300 K in a few ps. VASP, in r²SCAN+rVV10 without spin, then relaxed each glass's atoms and volume at 0 K. Springs kept the hot anions from pairing. So fast a quench leaves more disorder than a real glass has, and the composition may really crystallise or unmix.", "cell": "Number 1 of 6. One cell's values scatter about the glass's.", "atoms_in_the_cell": {"Al": 14, "Na": 14, "O": 56, "Si": 14}, "structure": {"method": "A learned potential's quench, last relaxed in r²SCAN+rVV10 by our DFT code.", "cubic_cell_side_angstrom": 11.228, "positions_angstrom": {"Al": [[9.38, 6.39, 3.8], [1.96, 0.8, 5.56], [0.59, 3.15, 6.66], [2.11, 5.3, 8.08], [10.13, 7.28, 0.86], [1.28, 9.44, 6.77], [5.56, 3.49, 2.84], [2.0, 2.95, 0.88], [7.32, 7.32, 7.72], [10.22, 10.84, 5.19], [0.72, 5.42, 1.89], [7.94, 9.07, 2.93], [5.12, 6.74, 10.45], [2.93, 7.98, 1.56]], "Na": [[4.01, 3.07, 5.51], [1.66, 10.6, 0.49], [6.55, 6.71, 1.82], [0.59, 1.67, 3.02], [10.67, 0.28, 8.19], [1.5, 6.55, 5.41], [4.69, 3.76, 10.17], [7.18, 0.89, 3.4], [9.74, 5.19, 6.68], [7.79, 8.74, 10.69], [6.08, 6.49, 4.67], [7.55, 2.95, 0.56], [7.26, 10.23, 6.06], [10.76, 4.19, 10.28]], "O": [[4.23, 8.19, 7.72], [4.97, 11.14, 1.94], [10.08, 3.04, 6.47], [0.79, 4.82, 7.05], [4.39, 8.55, 2.4], [8.7, 4.9, 4.47], [10.79, 8.08, 10.57], [1.52, 6.54, 9.17], [1.21, 2.6, 10.61], [3.16, 4.24, 0.58], [4.81, 5.06, 2.53], [7.37, 3.26, 2.75], [10.5, 6.96, 5.03], [7.98, 7.4, 3.51], [4.09, 6.72, 0.65], [10.48, 6.23, 2.42], [9.7, 8.78, 1.8], [8.83, 10.62, 3.09], [0.44, 6.05, 0.27], [8.55, 6.65, 0.45], [1.62, 2.49, 5.42], [4.51, 5.92, 9.06], [5.34, 2.49, 1.19], [2.11, 8.21, 11.23], [2.82, 1.5, 1.44], [1.84, 9.02, 2.47], [3.28, 5.88, 6.82], [0.56, 10.99, 6.17], [0.77, 2.1, 8.09], [2.12, 10.07, 8.18], [3.32, 0.65, 6.67], [5.99, 6.47, 6.9], [5.41, 8.43, 10.09], [9.32, 9.34, 5.51], [7.65, 6.69, 9.27], [10.96, 0.03, 1.4], [6.29, 5.55, 11.09], [6.75, 9.0, 7.93], [6.81, 9.15, 1.5], [2.22, 0.01, 4.02], [2.73, 3.76, 8.76], [2.96, 1.14, 9.28], [10.19, 1.28, 4.46], [8.56, 4.3, 10.33], [7.87, 2.43, 5.18], [8.78, 7.19, 6.86], [4.72, 10.61, 8.59], [4.57, 2.11, 3.48], [11.19, 8.39, 7.14], [11.16, 10.02, 3.76], [6.03, 4.18, 4.59], [2.34, 6.2, 2.28], [9.09, 0.49, 6.51], [0.88, 3.71, 1.98], [6.39, 9.79, 3.82], [1.92, 8.87, 5.21]], "Si": [[4.36, 1.43, 1.99], [10.24, 10.24, 2.34], [0.99, 7.3, 10.47], [4.51, 6.58, 7.57], [1.93, 2.41, 9.17], [7.57, 3.78, 4.29], [9.97, 8.01, 6.15], [3.63, 5.42, 1.53], [5.26, 9.09, 8.61], [1.6, 9.74, 3.86], [5.54, 9.67, 2.42], [9.31, 1.87, 5.69], [7.85, 5.7, 10.54], [3.26, 11.21, 8.15]]}}, "density": {"method": "The volume that VASP's r²SCAN+rVV10 gave after the learned potential's quench.", "known_error": "It was 4% from the measured density (root mean square) in 45 oxide glasses and dense films.", "g_per_cm3": 2.33}, "thermal_conductivity": {"method": "Calculated by the harmonic theory of Allen and Feldman, in r²SCAN+rVV10 without spin, by our plane-wave PAW DFT code. That relaxed the cell's atoms again at its volume, to 0.003 eV/Å, and found its force constants by perturbation theory, at 500 eV and Γ. They were interpolated to 4×4×4 wavevectors, with the long-ranged forces of the Born charges. A mode's diffusivity sums its couplings to the others by the heat flux, and we gave that sum's delta function a Gaussian's standard deviation of 1.3 meV, which is four spacings of the lower half of the modes. The modes have Bose–Einstein statistics, and the structure is frozen at every temperature. Anharmonicity, the long free paths of sound waves, any electrons' heat and a film's interfaces are left out.", "known_error": "It usually reads low, and it failed its check on films. For about 55 bulk oxide glasses at room temperature, it gave a median 0.8 of the measured value, and 0.65 to 1.1 for eight in ten. About a quarter of those were measured as diffusivities, which we multiplied by our own heat capacities. For 19 oxide and nitride films the median was 0.8 too, but that range was 0.5 to 1.6, and it predicted the changes between one laboratory's films no better than assuming none. In–Zn and In–Ga–Zn oxides read 0.45 to 0.75, and no oxide of Hf or Zr could be checked. Other temperatures are nearly unchecked, and the cold values can be much lower still, as Si₃N₄'s was at 100 K.", "at_300_k_w_per_m_k": 0.767, "along_x_y_and_z_at_300_k_w_per_m_k": [0.838, 0.88, 0.584], "by_temperature_w_per_m_k": {"100 K": 0.393, "150 K": 0.543, "200 K": 0.645, "250 K": 0.716, "300 K": 0.767, "400 K": 0.835, "500 K": 0.875, "600 K": 0.901}}, "dielectric_response": {"method": "Perturbation theory in r²SCAN+rVV10 by our DFT code, on a shifted 2×2×2 mesh, with the ions' part from the harmonic modes at Γ. One soft mode can dominate that part in a cell.", "known_error": "These weren't themselves checked against measurements. In 356 oxide cells both constants were a median 2% above those of a method in VASP, whose static constant erred by about 25% against measured oxides. That one was 1.6 to 1.8 times too high for five of nine films with much La or Zr, and only 0.4 to 0.6 of the four highest measured constants, those of Nb₂O₅, SrTa₂O₆, LaLuO₃ and a bismuth borate.", "electronic_dielectric_constant": 2.2, "static_dielectric_constant": 6.47, "mean_born_charges_e": {"Al": 2.51, "Na": 1.07, "O": -1.61, "Si": 2.84}}, "run_times": ["r²SCAN+rVV10 relaxation, perturbation theory with a field and Allen–Feldman sums in our DFT code (98 atoms): 583 s on 16 vCPUs (AMD EPYC)."]}